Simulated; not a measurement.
{"formula": "BaGa2Sn3", "space_group": "P6/mmm", "property": "plasma frequency and Fermi velocity", "method": {"name": "r²SCAN", "program": "The DFT code and BoltzTraP2 26.3.1", "known_error": "In our tests on 28 metals, its plasma frequencies missed the measured ones by 13% in the median and were mostly too high, most of all in the magnets Fe and FeSn, at 1.7 and 2.6 times the measured."}, "notes": ["BoltzTraP2 interpolated the bands from 660 irreducible k-points. The sums over the Fermi surface are at 300 K, without spin–orbit coupling. The plasma frequency is Drude's, unscreened. All electrons are taken to have one mean free path λ, which isn't calculated. Correlations that make electrons heavier are left out.", "The remaining notes are on the crystal's structure and ground state.", "r²SCAN puts grey tin, the reference for Sn, about 0.1 eV per atom too far below white tin, the metal (against the real difference in Mehl et al., arXiv:2010.07168). So a metal's formation energy can be about 0.1 eV too high for each Sn atom, as our fit to measured intermetallics also finds, with a wide scatter. That changes its energy above the hull only where elemental Sn is a competing phase."], "values": {"plasma_frequency_eV": 5.96, "rms_fermi_velocity_1e5_m_per_s": 9.79, "resistivity_times_mean_free_path_1e-16_ohm_m2": 15.2, "lowest_plasma_frequency_eV": 4.6, "highest_plasma_frequency_eV": 8.0, "resistivity_times_mean_free_path_along_best_axis_1e-16_ohm_m2": 9.71, "resistivity_times_mean_free_path_along_worst_axis_1e-16_ohm_m2": 21.1}, "structure": {"cell": {"a": 6.483, "c": 4.664}, "sites": [["Ba", "1a", 0, 0, 0], ["Ga", "2c", "1/3", "2/3", 0], ["Sn", "3g", 0.5, 0, 0.5]], "relaxed_in": "r²SCAN", "starting_structure": "a calculated one from the Alexandria database"}, "ground_state": {"method": "r²SCAN", "program": "dft", "energy_above_hull_meV_per_atom": 193, "magnetic_order": "none"}, "notes_on_the_results": {"notes": ["The plasma frequency is 4.60 eV in the ab plane and 8.00 along c, with a root mean square of 5.96. On their own k-mesh, these sums have 0.40 states per eV and atom at the Fermi level.", "The resistivity times λ is 21.1 × 10⁻¹⁶ Ω m² in the ab plane and 9.71 along c, with a harmonic mean of 15.2."]}, "run_times": {"this_property": ["r²SCAN single point with band energies, 2 runs (6 atoms, 324 k-points): 22 s (bands at 48 k-points) and 26 s (bands at 112 k-points) on 4 vCPUs (Intel Xeon).", "r²SCAN single point with band energies, 5 runs (6 atoms, 324 k-points): from 7 s (bands at 264 k-points) to 12 s (bands at 660 k-points) on 16 vCPUs, summing to 48 s.", "BoltzTraP2, band interpolation and Boltzmann transport, 4 runs (6 atoms, 5 bands): from 11 s (48 irreducible k-points) to 15 s (660 irreducible k-points) on 4 vCPUs (Intel Xeon), summing to 55 s.", "Together these used 20 vCPU-minutes."]}}